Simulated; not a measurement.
{"formula": "C10H26O6P2Sn", "space_group": "P-1", "property": "large polarons", "method": {"name": "r²SCAN+rVV10, by Fröhlich's model and Feynman's solution of it, from the band masses, the Born charges and the vibrations at Γ, with the response to a field in r²SCAN", "program": "dft", "known_error": "In our tests on six simple semiconductors and halides, the electrons' coupling lay within 20% of the value that follows from measurements in five (listed by Devreese, arXiv:cond-mat/0004497) and was half of it in CuCl (whose measured phonon we took from memory), and holes, edges of d or f bands and compounds of Pb, Bi or Po weren't tested."}, "notes": ["Spin–orbit coupling is left out. Where an edge is made of the levels of Sn, other than s levels, it can change that carrier's mass severalfold, and the other values change with the mass.", "Masses are in electron masses, at the polar phonons' energy from each band edge, and α is the Fröhlich coupling. The model leaves out short-range forces, which can trap a carrier whatever its α.", "Here k is in the reciprocal vectors of the cell that is given.", "The remaining notes are on the crystal's structure and ground state.", "The gap in r²SCAN+rVV10 is typically 20 to 30% too narrow, by our tests."], "caution": "Some of these results are doubtful; see the notes after them.", "values": {"electron_frohlich_coupling": null, "electron_polaron_binding_meV": null, "electron_polaron_mass_m_e": null, "hole_frohlich_coupling": 5.28, "hole_polaron_binding_meV": 232, "hole_polaron_mass_m_e": null, "mean_longitudinal_polar_phonon_meV": 40}, "structure": {"cell": {"a": 5.099, "b": 7.532, "c": 11.158, "alpha": 85.82, "beta": 81.85, "gamma": 72.85}, "sites": [["Sn", "1a", 0, 0, 0], ["H", "2i", 0.0643, 0.287, 0.8661], ["H", "2i", 0.0689, 0.3851, 0.6545], ["H", "2i", 0.1474, 0.7504, 0.4943], ["H", "2i", 0.1542, 0.8665, 0.2731], ["H", "2i", 0.1652, 0.9663, 0.6951], ["H", "2i", 0.1333, 0.3265, 0.4344], ["H", "2i", 0.1768, 0.088, 0.4644], ["H", "2i", 0.1887, 0.4576, 0.0462], ["H", "2i", 0.2399, 0.619, 0.7741], ["H", "2i", 0.3722, 0.1031, 0.8416], ["H", "2i", 0.3841, 0.2146, 0.6171], ["H", "2i", 0.5101, 0.5071, 0.6608], ["H", "2i", 0.4891, 0.5809, 0.1865], ["C", "2i", 0.0696, 0.1106, 0.7215], ["C", "2i", 0.0764, 0.226, 0.5005], ["C", "2i", 0.1475, 0.1402, 0.8435], ["C", "2i", 0.1588, 0.242, 0.6242], ["C", "2i", 0.4594, 0.5446, 0.7555], ["P", "2i", 0.3473, 0.2892, 0.094], ["O", "2i", 0.1869, 0.1488, 0.1113], ["O", "2i", 0.3778, 0.7588, 0.9855], ["O", "2i", 0.377, 0.3349, 0.2269]], "relaxed_in": "r²SCAN+rVV10", "starting_structure": "a measured one from the Crystallography Open Database"}, "ground_state": {"method": "r²SCAN+rVV10", "program": "dft", "energy_above_hull_meV_per_atom": 101, "magnetic_order": "none"}, "notes_on_the_results": {"notes": ["ε∞ is 2.49 and ε₀ is 3.63, and 1/ε∞ − 1/ε₀, as a mean over directions, is 0.124. The longitudinal polar modes that screen most lie between 19 and 145 meV. One mean stands for them only roughly.", "Electrons, at the zone-boundary point k = (0.5, 0, 0.5): the conductivity mass is 1.8, and α uses ⟨√m⟩² = 1.9. Summed over the polar modes, α is 3.46, and with a mean phonon of 40 meV the length √(ħ/2mω) is 7.1 Å. The polaron is bound by 146 meV, and its mass is 4.2. With the band's anisotropy, the coupling is taken to add to the polaron's mass as α = 3.81 would in a round band. By direction and band, the masses run from about 1.0 to 3.9 or more, so one mass stands for them only roughly. None of these numbers for the electrons counts as a value, since in r²SCAN+rVV10 another valley at a point near k = (0.11, 0.43, −0.37), or a flat stretch of the band, lies within 0.05 eV of their edge, and the model leaves that out.", "Holes, at the zone-boundary point k = (0, 0.5, 0.5): the conductivity mass is 3.5, and α uses ⟨√m⟩² = 5.3. Summed over the polar modes, α is 5.28, and with a mean phonon of 41 meV the length √(ħ/2mω) is 4.2 Å. The polaron is bound by 232 meV, and its mass is 140. With the band's anisotropy, the coupling is taken to add to the polaron's mass as α = 8.32 would in a round band. By direction and band, the masses run from about 1.5 to 71 or more, so one mass stands for them only roughly. The polaron's mass counts as no value, since at so strong a coupling it rises steeply with any error in α, and the carrier may trap itself. Another valley at a point near k = (0.41, 0.21, −0.08), 0.08 eV further from the gap, is left out.", "The lowest vibration at Γ, at 46 cm⁻¹, is too near zero to tell whether the crystal would distort."]}, "run_times": {"this_property": ["r²SCAN+rVV10 finite-difference Γ-point phonons with their ground state (45 atoms, 24 k-points): 12 min on 16 vCPUs (Intel Xeon).", "r²SCAN DFPT permittivity and Born charges with their ground state (45 atoms, 24 k-points, further k-points of its own for the field's response): 17 s on 16 vCPUs (Intel Xeon).", "r²SCAN+rVV10 single point with band energies, 8 runs (45 atoms, 24 k-points): from 5 s (bands at 30 k-points) to 21 s (bands at 189 k-points) on 16 vCPUs, summing to 89 s.", "Together these used 3.7 vCPU-hours."]}}